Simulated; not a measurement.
{"formula": "Pd3Sb", "space_group": "I4/mmm", "property": "Mössbauer parameters", "of": {"nucleus": "121Sb"}, "method": {"name": "r²SCAN", "program": "dft", "known_error": "In our tests its isomer shifts missed 16 measured ones by 0.5 mm/s on average, and its quadrupole couplings missed 83 measured ones of various elements, three of them Sb's, by 10% in the median."}, "notes": ["The parameters are for atoms at rest. Velocities are for the γ ray of 37.13 keV. The coupling is eQVzz, for the ground level's tabulated quadrupole moment Q of −543 mb (Stone, IAEA, INDC(NDS)-0833, 2021).", "The isomer shift is against InSb, from the density at the nucleus by a straight line that is fitted to the measured shifts of 16 sites. In our tests that line put InSb itself at +0.47 mm/s, and not at zero. How well it ranks similar crystals hasn't been tested.", "Spin–orbit coupling is left out, which can move the gradients at and beside Sb. In our tests it moved some heavy elements' by next to nothing, and Bi's in Bi₂Se₃ by over half."], "structure": {"cell": {"a": 3.99, "c": 16.344}, "sites": [["Pd", "4c", 0, 0.5, 0], ["Pd", "4d", 0, 0.5, 0.25], ["Pd", "4e", 0, 0, 0.1198], ["Sb", "4e", 0, 0, 0.3692]], "relaxed_in": "r²SCAN", "starting_structure": "a guess, made by putting other elements into another crystal's structure, and relaxing or resizing it with learned potentials"}, "values": {"sites": {"Sb": {"isomer_shift_mm_per_s": 0.62, "quadrupole_coupling_mm_per_s": 1.07, "Vzz_1e21_V_per_m2": -2.45, "asymmetry": 0, "Vzz_axis": "along c"}}}, "ground_state": {"method": "r²SCAN", "program": "dft", "energy_above_hull_meV_per_atom": 46, "magnetic_order": "none"}, "notes_on_the_results": {"notes": ["By Löwdin's projections, Sb's valence shell holds 1.61 s and 3.16 p electrons, of which the p orbital along the axis of Vzz holds 1.08 electrons, and the two across it 1.04 each on average. These counts move charge from anions to cations, so they compare only between sites with like neighbours, and to about 0.03 electron. In our tests an imbalance of under 0.2 electron followed the gradient poorly. In a few test crystals an s electron was worth about −19 mm/s of shift, and a p electron +1.", "The remaining notes are on the crystal's structure and ground state.", "Another structure of this formula, one built by analogy with a form of Pd₃Bi, in space group Pmma, lies 6 meV per atom below the crystal."]}, "run_times": {"this_property": ["r²SCAN single point with electric field gradients (8 atoms, 3,087 k-points): 8 s on 16 vCPUs (AMD EPYC).", "r²SCAN single point with electric field gradients (8 atoms, 1,600 k-points): 39 s on 4 vCPUs (Intel Xeon).", "r²SCAN single point (8 atoms, 675 k-points): 28 s on 4 vCPUs (Intel Xeon).", "Together these used 6.6 vCPU-minutes."]}}